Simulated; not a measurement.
{"formula": "Sr6Ru3O14", "space_group": "P3", "property": "magnetic ground state among collinear orders", "method": {"name": "r²SCAN", "program": "dft", "known_error": "On insulators without a U in our tests, it told rightly whether a magnet has a net moment or is an antiferromagnet in 124 of 135, missed measured ordered moments by 0.4 μB on average, and gave an order to 9 of 22 that really have none. Its competing phases and elements may have used one too. Put on one zero, their energies agreed within 0.13 meV per atom in nine of ten, but about one magnetic run in fifty ended in another state."}, "notes": ["The moments are spins alone, and a site's is that within a sphere whose radius is about 0.4 of its atom's shortest bond. That holds only a third to three quarters of a 4d or 5d ion's spin.", "A label such as Ru1 counts that element's sites, in the structure's order."], "caution": "Some of these results are doubtful; see the notes after them.", "structure": {"cell": {"a": 8.83, "c": 5.289}, "sites": [["Sr", "3d", 0.0058, 0.4467, 0], ["Sr", "3d", 0.2982, 0.2111, 0.4626], ["Ru", "1a", 0, 0, 0.0145], ["Ru", "1b", "1/3", "2/3", 0.5598], ["Ru", "1c", "2/3", "1/3", 0.6524], ["O", "1a", 0, 0, 0.6785], ["O", "1b", "1/3", "2/3", 0.224], ["O", "3d", 0.0636, 0.2077, 0.1753], ["O", "3d", 0.2004, 0.743, 0.7002], ["O", "3d", 0.4549, 0.2598, 0.8645], ["O", "3d", 0.5258, 0.1204, 0.4465]], "relaxed_in": "r²SCAN", "starting_structure": "a calculated one from the Alexandria database"}, "values": {"magnetic_order": "ferrimagnetic", "kind_of_order_is_decided_in_this_method": false, "net_moment_μB_per_formula_unit": 0.0, "site_moments_μB": {"Ru1": 0.46, "Ru2": 0.77, "Ru3": -1.55, "O1": 0.07, "O2": 0.12, "O3": [0.12, 0.07], "O4": 0.18, "O5": -0.12, "O6": -0.13}, "list_of_orders_from_another_structure_or_filling": [{"order": "spins opposed in 2/3 of the Ru2–Ru3 pairs at 5.17 Å, all of the Ru1–Ru1 pairs at 5.17 Å and 2/3 of the Ru1–Ru3 pairs at 5.45 Å", "energy_meV_per_magnetic_atom": -12.4}, {"order": "spins opposed in 2/3 of the Ru2–Ru3 pairs at 5.17 Å, none of the Ru1–Ru1 pairs at 5.17 Å and 1/3 of the Ru1–Ru3 pairs at 5.45 Å", "energy_meV_per_magnetic_atom": -11.2}, {"order": "spins opposed in 2/3 of the Ru2–Ru3 pairs at 5.17 Å, none of the Ru1–Ru1 pairs at 5.17 Å and 2/3 of the Ru1–Ru3 pairs at 5.45 Å", "energy_meV_per_magnetic_atom": -10.8}, {"order": "the ground state's order (spins opposed in all of the Ru2–Ru3 pairs at 5.17 Å, none of the Ru1–Ru1 pairs at 5.17 Å and all of the Ru1–Ru3 pairs at 5.45 Å)", "energy_meV_per_magnetic_atom": -8.0}, {"order": "parallel spins", "energy_meV_per_magnetic_atom": 0}]}, "ground_state": {"method": "r²SCAN", "program": "dft", "energy_above_hull_meV_per_atom": 99}, "notes_on_the_results": {"notes": ["By their coarse meshes of k-points, the list's energies can be several meV off.", "The runs in the list of orders had another structure, spin state or filling of the orbitals than the ground state, so their energies don't measure the coupling of its spins.", "The magnetic order is undecided, since the lowest states are too close to rank with confidence. One of them has a net moment of 1.9 μB per formula unit, and the values are for another. Spins are opposed in all of the Ru2–Ru3 pairs at 5.12 Å and in none of the Ru1–Ru1 pairs at 5.29 Å.", "This is the lowest state found from 21 collinear starts. The list's distances and energies, per Ru, are from rougher runs with fewer k-points, on the structure to which parallel spins first relaxed. With the two compared states relaxed and with the full k-points, this state lies 9.8 meV per Ru below parallel spins. The order that is lowest in the list ends 1.0 meV per Ru above this one. The list leaves out further states, from −10.3 up.", "Parallel spins gain 21 meV per Ru on leaving the crystal's symmetry, under which the electrons share a degenerate level's orbitals equally. That comes from filling some of those orbitals rather than others, together with the distortion, and mostly from the filling if the atoms hardly move. The comparison of the orders allows for it.", "A distortion to a lower symmetry strains the crystal by up to 0.4% and shifts atoms by up to 0.08 Å, which is averaged out in the structure that is given. Before that averaging, Ru1 has 4 O (1 at 1.78, 1 at 1.81 and 2 at 1.85 Å).", "Without a U, the gap in r²SCAN of a compound with moments on an open d shell can be several times too narrow.", "The ground state leaves out spin–orbit coupling, which is strong on Ru, and can change or remove the moments, and with them the order and any gap."]}}